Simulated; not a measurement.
{"formula": "Sr2HgNpO6", "space_group": "C2/m", "property": "orbital make-up of the electronic states", "method": {"name": "r²SCAN, with Löwdin's projections of the states", "program": "our DFT code", "known_error": "In our tests on 61 crystals, our DFT code and VASP agreed within 0.05 eV on a centre and 1 point on a share nine times in ten, but another choice of orbitals often changes a share by 10 to 60% of itself, and typically moves a centre by 0.1 eV, or by 0.3 for an early metal's d and 0.7 for a metal's p."}, "notes": ["Our DFT code projects the states on free atoms' orbitals, made orthogonal by Löwdin's method, and our own script averages over energy, so counts and shares are approximate.", "A shell's centre is the mean energy of the middle 80% of its filled states, over all its element's atoms, and its marks are the means around their 10% and 90% points. Its count includes its share of the bonds, so a formally empty shell has one too.", "What a shell has below the lowest energy that is counted, as in the 2s bands of N, O and F, is left out, so its count can be short.", "Energies are from the valence-band top, and states are counted down to −12 eV, or −17 for Hg 5d. A shell may have gaps between its marks, so its centre is a mean and needn't be a level. Weight in a distant band can pull a mark far out, and the centre too.", "In reality the 5f states of Np are much changed by spin–orbit coupling and by correlation, which are left out, so their figures are only a rough guide.", "The shares of the highest filled and the lowest empty state are means over any states that are degenerate with them. Those within 0.3 eV can differ, since a flatter band nearby can outweigh that state.", "The rest of the states lies in shells that aren't named, such as most elements' outer s, or in no orbital, as between the atoms. Most metals' empty p shells aren't projected on, so their neighbours' counts and shares take in part of that weight.", "The empty d shell of Sr is projected on for the shares, and not for the counts.", "The d shells of Sr and Np are wide enough to take in part of the neighbours' states, so their weight in the filled states can be too high.", "These states are calculated without spin–orbit coupling, which would split Hg 5d.", "The remaining notes are on the crystal's structure and ground state.", "A partly filled 5f shell has several states in r²SCAN, and a calculation can end in one that is up to 0.1 eV per atom above the lowest, with another gap and another ranking of the magnetic orders.", "The ground state's moments on neptunium are the spins alone, without the orbital moments that spin–orbit coupling brings. The real moments on neptunium, and their order, may be quite different, or they may vanish.", "r²SCAN puts the filled 5f levels of neptunium too high and the empty ones too low, so the real gap may be much wider than r²SCAN's, as it was by 1.5 to 2 eV in our tests of three dioxides.", "With spin–orbit coupling a gap in r²SCAN is usually too narrow, so it needn't be nearer the real one than the gap without.", "r²SCAN can choose the wrong magnetic order, or give one to a crystal that really has none."], "values": {"filled_shells": {"Hg 5d": {"electrons_per_atom": 9.9, "centre_eV": -5.66, "lower_mark_eV": -6.3, "upper_mark_eV": -2.9}, "Np 6d": {"electrons_per_atom": 1.7, "centre_eV": -3.67, "lower_mark_eV": -5.0, "upper_mark_eV": -2.8}, "Np 5f": {"electrons_per_atom": 3.6, "centre_eV": -1.7, "lower_mark_eV": -3.4, "upper_mark_eV": -0.1}, "O 2p": {"electrons_per_atom": 4.9, "centre_eV": -2.59, "lower_mark_eV": -4.6, "upper_mark_eV": -1.1}}, "shares_within_0.3_eV_of_the_valence_band_top_percent": {"Np 5f": 73, "O 2p": 20, "Hg 5d": 4, "the rest": 2}, "shares_within_0.3_eV_of_the_conduction_band_bottom_percent": {"Np 5f": 71, "O 2p": 7, "Sr 4d": 1, "Np 6d": 1, "the rest": 19}, "shares_of_the_highest_filled_state_percent": {"O 2p": 57, "Np 5f": 25, "Hg 5d": 12, "the rest": 7}, "shares_of_the_lowest_empty_state_percent": {"Np 5f": 73, "O 2p": 4, "Sr 4d": 1, "the rest": 22}}, "structure": {"cell": {"a": 10.585, "b": 5.91, "c": 5.987, "beta": 124.13}, "sites": [["Sr", "4i", 0.2507, 0, 0.7255], ["Hg", "2a", 0, 0, 0], ["Np", "2d", 0, 0.5, 0.5], ["O", "4i", 0.2851, 0, 0.1711], ["O", "8j", 0.067, 0.2571, 0.3322]], "relaxed_in": "r²SCAN", "starting_structure": "a calculated one from the Alexandria database"}, "ground_state": {"method": "r²SCAN", "program": "our DFT code", "energy_above_hull_meV_per_atom": 62, "magnetic_order": "antiferromagnetic"}, "run_times": {"this_property": ["Our DFT code, r²SCAN single point with density of states, 2 runs (20 atoms, 48 k-points, 567-point k-mesh for the density of states, spin-polarised): 3.1 to 3.8 min each on 16 vCPUs (Intel Xeon).", "Of these, the runs added for the analysis of the shells (methods run: r²SCAN) used 61 vCPU-minutes.", "Of these, the runs added for the analysis of the band edges (methods run: r²SCAN) used 50 vCPU-minutes.", "A calculation may also rest on runs that weren't added for it."]}}